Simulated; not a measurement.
{"kind": "a ferroelectric domain wall in a random alloy", "material": "Al₀.₉₁₇Ga₀.₀₈₃N", "phase": "wurtzite (P6₃mc), whose non-polar parent has flat hexagonal layers. That phase is assumed, and needn't be the stable one, nor switch in practice", "condition": "on its own relaxed lattice", "wall": "180° wall on (21-30), an IDB* with a kink every 2½ cells, whose step moves those kinks", "method": "Plane-wave PAW DFT at 0 K, with no applied field and no zero-point energy, in the DFT code, whose builds are named with the runs below. The main method is r²SCAN+rVV10, on whose forces the structures were relaxed. The periodic cell has 216 sites and two walls, and is 27 Å long. It holds one random arrangement (number 3), with the guests spread evenly over the planes, and its lattice is the single domain's, relaxed in the host's shape. The wall's energy is the mean of four walls, from two cells in which the domains have changed places, so that the alloy's local preference for either domain cancels. One wall was then put at four places, 1.0 Å apart, which climbing elastic bands join. The learned potential PET-MAD proposed starts and steps. It relaxed 6 shaken copies of each single domain, 11 of each place of the wall and several starting paths for each band, and DFT tried the lowest. A copy of a single domain in which a row had reversed wasn't counted, though in a rich alloy one can be lower. The values in r²SCAN, PBEsol, LDA and HSE06 are single points on the main method's structures, stretched as each one's lattice of the pure host is, which tend to agree better than separate relaxations would. In a rich alloy the pure host's stretch leaves the other methods under stress. The DFT code's energies are on a shifted 2×2×1 k-mesh, at a cutoff of 540 eV (510 in HSE06). Its search for lower electronic states was on for each of those points, which were closed shells, without spin. Each step reverses only two columns, so its barrier goes by the few cations in those, and no mean is given.", "numerical_checks": "One arrangement in a small cell is only a sample. Along one series of AlScN the wall's energy strayed from a smooth trend by up to about 20%. Barriers hold only for the cell that is named, since in AlN eight lone defects' effects on one changed by 100% of their mean size, on average, in a cell of twice the area.", "series": ["The 180° wall on (21-30), an IDB* with a kink every 2½ cells, whose step moves those kinks, in AlN alloyed with Ga, in arrangement 3, changing the share of its Al that is replaced", "The 180° wall on (21-30), an IDB* with a kink every 2½ cells, whose step moves those kinks, in AlN with about 8% of its Al replaced, in arrangement 3, changing the guests"], "lab_check": "No measured barrier or binding energy was found, nor any directly measured wall energy, so those are unchecked. The main method met five of six marks on walls' structure and gap, which were set beforehand. At GaN's (10-10) wall one domain's Ga layers lie 7.5 pm along c from the other's N layers, against a measured 8 ± 1 (7% less), and the wall expands by 4.7 pm, against 0 ± 4, which is the miss (1.7% of the planes' spacing; Labat et al., doi:10.1021/acsnano.5b03857). That plane is lower than (11-20), as is seen. The gap there is unchanged within 0.4%, where luminescence suggests a fall of 0.55% (arXiv:1607.04036). That met its mark only barely, so small changes of a gap shouldn't be trusted. In GaN with 31% Sc, the steps between facing columns are 2% larger for the metals, and 15% smaller for N, than those imaged in a film that its authors modelled at that share (arXiv:2312.08645).", "wall_energy_mJ_per_m2": {"r²SCAN+rVV10": 302, "r²SCAN": 287, "PBEsol": 296, "LDA": 313, "HSE06": 291}, "agreement": "The methods agree on the sign of the wall's energy, and span 8% of the largest value.", "frame": "The wall lies in the xy plane, with the domain A above it and B below, and a step moves it upwards, so that B grows. From the non-polar parent, A's cations are shifted against its anions towards +x, and B's towards −x, and at a 90° wall both towards +z as well. A row is a line of atoms along x.", "steps": [{"band": 1, "cations_in_the_rows_that_reverse": {"Al": 4}, "barrier_upwards_and_downwards_eV": {"r²SCAN+rVV10": [1.07, 1.092], "r²SCAN": [1.073, 1.094], "PBEsol": [0.981, 1.003], "LDA": [1.019, 1.038], "HSE06": [1.059, 1.077]}}, {"band": 2, "cations_in_the_rows_that_reverse": {"Al": 4}, "barrier_upwards_and_downwards_eV": {"r²SCAN+rVV10": [1.091, 1.07], "r²SCAN": [1.093, 1.073], "PBEsol": [1.003, 0.982], "LDA": [1.037, 1.02], "HSE06": [1.077, 1.06]}}, {"band": 3, "cations_in_the_rows_that_reverse": {"Ga": 1, "Al": 3}, "barrier_upwards_and_downwards_eV": {"r²SCAN+rVV10": [1.06, 1.059], "r²SCAN": [1.063, 1.062], "PBEsol": [0.972, 0.97], "LDA": [1.011, 1.009], "HSE06": [1.049, 1.047]}}], "in_r²SCAN+rVV10": {"lattice_Å": {"a": 3.109, "c": 4.993}, "shift_between_the_domains_as_a_share_of_the_pure_host's": 1.01, "wall's_area_in_the_cell_Å2": 82.1, "pure_host's_wall_energy_mJ_per_m2": 292, "bonds_and_charges": {"about": "An ion's neighbours are the counter-ions within 1.27 times the mean of its three shortest bonds.", "in_a_single_domain": {"Ga": {"ions_by_number_of_neighbours": {"4": 9}, "shortest_mean_longest_bond_Å": [1.933, 1.941, 1.955], "least_and_most_Bader_charge": [1.66, 1.66]}, "N": {"least_and_most_Bader_charge": [-2.5, -2.09]}, "Al": {"ions_by_number_of_neighbours": {"4": 99}, "shortest_mean_longest_bond_Å": [1.875, 1.89, 1.905], "least_and_most_Bader_charge": [2.5, 2.5]}}, "within_2.9_Å_of_the_walls": {"Ga": {"ions_by_number_of_neighbours": {"4": 4}, "shortest_mean_longest_bond_Å": [1.901, 1.94, 1.996], "least_and_most_Bader_charge": [1.66, 1.66]}, "N": {"least_and_most_Bader_charge": [-2.51, -2.28]}, "Al": {"ions_by_number_of_neighbours": {"4": 44}, "shortest_mean_longest_bond_Å": [1.852, 1.883, 1.926], "least_and_most_Bader_charge": [2.5, 2.51]}}}}, "gap_on_the_k-mesh,_which_misses_Γ,_in_a_single_domain_and_with_the_walls_eV": {"r²SCAN+rVV10": [5.44, 5.29], "HSE06": [6.23, 6.09]}, "structure_in_r²SCAN+rVV10": {"about": "The atoms within 2.9 Å of the plane where the domains were joined, in Å.", "cell": [[9.986, 0.0, 0.0], [0.0, 8.226, 0.0], [0.0, 2.935, 27.552]], "atoms": ["Al -0.429 2.352 -2.731", "N 2.680 2.384 -2.773", "Al 4.566 2.354 -2.727", "N 7.670 2.370 -2.697", "Al 2.065 4.119 -2.395", "N 0.174 4.107 -2.397", "Al 7.059 4.118 -2.384", "N 5.167 4.110 -2.393", "Al -0.442 7.642 -1.717", "N 2.695 7.590 -1.732", "Al 4.578 7.637 -1.711", "N 7.654 7.633 -1.715", "Ga 2.094 1.156 -1.421", "N 0.104 1.167 -1.391", "Al 7.076 1.162 -1.401", "N 5.150 1.165 -1.405", "Al -0.422 4.722 -0.726", "N 2.661 4.706 -0.722", "Al 4.576 4.726 -0.720", "N 7.648 4.722 -0.714", "Al 2.087 6.438 -0.387", "N 0.178 6.448 -0.422", "Al 7.068 6.451 -0.376", "N 5.156 6.458 -0.375", "Al 0.247 1.786 0.378", "N 2.157 1.777 0.411", "Al 5.248 1.778 0.378", "N 7.159 1.769 0.378", "Al 2.754 3.503 0.720", "N -0.327 3.518 0.716", "Al 7.742 3.500 0.718", "N 4.670 3.509 0.716", "Ga 0.238 7.066 1.414", "N 2.234 7.055 1.385", "Al 5.241 7.062 1.409", "N 7.166 7.062 1.405", "Al 2.776 0.584 1.704", "N -0.363 0.633 1.718", "Al 7.742 0.589 1.708", "N 4.663 0.593 1.714", "Al 0.267 4.107 2.388", "N 2.161 4.121 2.389", "Al 5.259 4.112 2.388", "N 7.149 4.114 2.390", "Al 2.772 5.869 2.723", "N -0.358 5.838 2.763", "Al 7.741 5.872 2.730", "N 4.665 5.869 2.738"]}, "run_times": ["r²SCAN+rVV10 relaxation of the unit cell, with starts or steps proposed by the learned potential PET-MAD, and its Berry phases (4 atoms): 26 s on 8 vCPUs (AMD EPYC).", "r²SCAN+rVV10 relaxations and elastic bands of a clean wall in the DFT code, with starts or steps proposed by the learned potential PET-MAD (108 atoms): 710 s on 8 vCPUs (AMD EPYC).", "r²SCAN+rVV10 single points, with a search for lower electronic states (108 atoms): 142 s on 8 vCPUs (AMD EPYC).", "r²SCAN+rVV10 relaxations of the alloy's two single domains, in the DFT code, with starts or steps proposed by the learned potential PET-MAD (216 atoms): 487 s on 16 vCPUs (Intel Xeon).", "r²SCAN+rVV10 relaxations of the alloy with the wall at one place, in the DFT code, with starts or steps proposed by the learned potential PET-MAD, 5 runs (216 atoms): 135 to 248 s each on 16 vCPUs (AMD EPYC, Intel Xeon).", "r²SCAN+rVV10 elastic bands of one step of the wall, in the DFT code, with starts or steps proposed by the learned potential PET-MAD, 3 runs (216 atoms): 592 to 996 s each on 16 vCPUs (AMD EPYC, Intel Xeon).", "r²SCAN+rVV10 single points, with a search for lower electronic states (216 atoms): 705 s on 16 vCPUs (Intel Xeon).", "r²SCAN relaxation of the unit cell, with starts or steps proposed by the learned potential PET-MAD, and its Berry phases (4 atoms): 22 s on 8 vCPUs (AMD EPYC).", "r²SCAN single points, with a search for lower electronic states (216 atoms): 491 s on 16 vCPUs (Intel Xeon).", "PBEsol relaxation of the unit cell, with starts or steps proposed by the learned potential PET-MAD, and its Berry phases (4 atoms): 20 s on 8 vCPUs (AMD EPYC).", "PBEsol single points, with a search for lower electronic states (216 atoms): 243 s on 16 vCPUs (Intel Xeon).", "LDA relaxation of the unit cell, with starts or steps proposed by the learned potential PET-MAD, and its Berry phases (4 atoms): 17 s on 8 vCPUs (AMD EPYC).", "LDA single points, with a search for lower electronic states (216 atoms): 176 s on 16 vCPUs (AMD EPYC).", "HSE06 relaxation of the unit cell, with starts or steps proposed by the learned potential PET-MAD (4 atoms): 19 s on 8 vCPUs (AMD EPYC).", "HSE06 single points, with a search for lower electronic states (216 atoms): 9,185 s on 16 vCPUs (Intel Xeon)."]}